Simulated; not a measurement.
{"formula": "La4Mg7Ge6", "space_group": "C2/m", "property": "surface energy and work function", "of": {"face": "(1 0 0)", "termination": "half a plane of Mg, with Mg at 0.55 Å and Mg at 0.84 Å beneath it as cut"}, "method": {"name": "r²SCAN on a slab", "program": "dft", "known_error": "In our r²SCAN tests on four faces of Fe and Ni, work functions were 0.25 to 1.0 eV too low, and Fe's mean surface energy matched measurement; other magnets' are untested."}, "notes": ["The slab was started in the crystal's magnetic order, and no other was tried at the face.", "The surface stress is rough: in our test on one face of a metal, it went from 0.8 to 1.9 N/m with the mesh and the thickness.", "The cut leaves half of one plane on each side, and a face that ends in a whole plane can have very different values.", "The cut breaks 17.7 La–Mg (3.41 to 3.75 Å), 10.6 Mg–Ge (2.70 to 2.93 Å), 5.3 Mg–Mg (3.00 to 3.04 Å) and 3.5 La–Ge (3.37 Å) bonds per nm², for the two new faces together.", "The slab is bare and stoichiometric. A learned potential (PET-OMat) chose its cut and starting positions, from which r²SCAN relaxed it. A reconstruction may have been missed, and no other thickness was tried."], "caution": "The crystal's structure or ground state is in some doubt; see the notes after the results.", "structure": {"cell": {"a": 16.903, "b": 4.467, "c": 12.682, "beta": 122.14}, "sites": [["La", "4i", 0.1304, 0, 0.3408], ["La", "4i", 0.2334, 0, 0.1101], ["Mg", "2a", 0, 0, 0], ["Mg", "4i", 0.1877, 0, 0.6559], ["Mg", "4i", 0.4412, 0, 0.1063], ["Mg", "4i", 0.4615, 0, 0.3627], ["Ge", "4i", 0.1043, 0, 0.8074], ["Ge", "4i", 0.352, 0, 0.4713], ["Ge", "4i", 0.3798, 0, 0.8504]], "relaxed_in": "r²SCAN", "starting_structure": "a measured one from the Crystallography Open Database", "slab": {"atoms": 68, "thickness_A": 14.3, "surface_cell": {"a": 8.93, "b": 12.68, "gamma": 90.0}}}, "values": {"surface_energy_J_per_m2": 0.87, "work_function_eV": 3.15, "tensile_surface_stress_averaged_over_directions_N_per_m": 0.8, "outer_atoms_move_out_from_slab_middle_A": {"Mg": -0.21}}, "ground_state": {"method": "r²SCAN", "program": "dft", "energy_above_hull_meV_per_atom": 0, "magnetic_order": "ferromagnetic", "kind_of_order_is_decided_in_this_method": false}, "notes_on_the_results": {"notes": ["Another cut of this face gives 0.89 J/m².", "The remaining notes are on the crystal's structure and ground state.", "The magnetic order is undecided, since a rougher run with opposed spins, which are slight within the atomic spheres, ended near or below parallel spins and wasn't followed up. DFT often gives a metal weak moments that the real one lacks, so this one's may not be real."]}, "run_times": {"this_property": ["The learned potential PET-OMat, first guess at the structure, which DFT may not use (17 atoms): 7 s on 4 vCPUs (Intel Xeon).", "The learned potential PET-OMat, screening and relaxations of candidate slabs, 3 runs (at most 96 atoms): from 41 s (1 face) to 3.4 min (15 faces) on 16 vCPUs, summing to 4.7 min.", "r²SCAN relaxation in a fixed cell, 2 runs (34 atoms, spin-polarised, cell with vacuum, 5 steps): 8 s (27 k-points) and 10 s (25 k-points) on one H100 GPU.", "r²SCAN relaxation in a fixed cell, 5 runs (spin-polarised, cell with vacuum): from 2.6 min (34 atoms, 25 k-points, 5 steps) to 9.9 min (68 atoms, 15 k-points, 5 steps) on 16 vCPUs, summing to 27 min.", "r²SCAN single point (34 atoms, 65 k-points, spin-polarised, cell with vacuum): 8 s on one H100 GPU.", "r²SCAN single point, 9 runs (spin-polarised): from 2.5 min (17 atoms, 91 k-points, cell with vacuum) to 15 min (85 atoms, 20 k-points, cell with vacuum) on 16 vCPUs, summing to 60 min.", "Together these used 25 vCPU-hours and 26 s of an H100.", "These runs were for 5 cuts of its faces together."]}}